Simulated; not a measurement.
{"formula": "Nd3FeO6", "space_group": "Cmc2_1", "property": "magnetic ordering temperature, exchange couplings and magnons", "method": {"name": "r²SCAN+U (U = 2.5 eV on Fe) fit to collinear orders' energies, with a classical Monte Carlo", "program": "Our DFT code and UppASD 6.0.2", "known_error": "On oxides and fluorides with a U it was mostly too low, and came within a quarter of the measured ordering temperature for 7 of 9 in our first test but only 1 of 11 in a second, where it gave 0.1 to 2 times the measured one, and it was far too high for a ferromagnetic iodide."}, "notes": ["The couplings are from the energies of collinear orders, with the relaxed crystal held. 16 runs were made, in cells of up to 40 atoms. The k-meshes have 16 to 36 points.", "The Curie–Weiss temperature is much rougher than an ordering temperature, and can have the wrong sign where couplings compete.", "A coupling's neighbours are the number of such pairs that an atom of its first site has, on average.", "With the same couplings, quantum spins S would have mean-field and Curie–Weiss temperatures (S + 1)/S times as large as these classical ones.", "With a U the couplings and magnons may still be too strong. Classical spins order too low, which can hide that in the temperature.", "The remaining notes are on the crystal's structure and ground state.", "Nd is calculated as trivalent, with its 4f electrons held in the core, so their moment and levels are left out. Its PAW file is pslibrary's, regenerated with an added f projector that was set by agreement with VASP.", "In our tests on oxides, the gap in r²SCAN with a U missed measured ones by 0.5 eV on average, and was about as often too wide as too narrow.", "r²SCAN+U can choose the wrong magnetic order, or give one to a crystal that really has none."], "structure": {"cell": {"a": 9.221, "b": 11.562, "c": 5.634}, "sites": [["Nd", "4a", 0, 0.104, 0], ["Nd", "8b", 0.1926, 0.394, 0.0438], ["Fe", "4a", 0, 0.3082, 0.5759], ["O", "4a", 0, 0.2842, 0.2442], ["O", "4a", 0, 0.4586, 0.7152], ["O", "8b", 0.1544, 0.2393, 0.7469], ["O", "8b", 0.1598, 0.0132, 0.2731]], "relaxed_in": "r²SCAN+U (U = 2.5 eV on Fe)", "starting_structure": "a calculated one from the Materials Project"}, "values": {"curie_temperature_without_4f_moments_K": 12, "mean_field_temperature_without_4f_moments_K": 18, "curie_weiss_temperature_without_4f_moments_K": 18, "model_keeps_the_order": true, "magnon_bandwidth_meV": 3.3, "spin_wave_stiffness_meV_Å2": 7.3, "exchange_stiffness_pJ_per_m": 0.1, "mean_spins_with_what_they_induce_μB": {"Fe": 5.0}, "chief_couplings": [{"pair": "Fe–Fe", "distance_Å": 5.25, "neighbours": 2, "J_meV": 1.29}, {"pair": "Fe–Fe", "distance_Å": 5.57, "neighbours": 4, "J_meV": 0.39}, {"pair": "Fe–Fe", "distance_Å": 5.63, "neighbours": 2, "J_meV": 0.27}, {"pair": "Fe–Fe", "distance_Å": 7.66, "neighbours": 2, "J_meV": -0.01}, {"pair": "Fe–Fe", "distance_Å": 9.22, "neighbours": 2, "J_meV": -0.01}]}, "ground_state": {"method": "r²SCAN+U", "program": "our DFT code", "energy_above_hull_meV_per_atom": 9, "magnetic_order_without_4f_moments": "ferromagnetic"}, "notes_on_the_results": {"notes": ["They are fitted to E = −Σ J e·e over pairs of unit vectors, so a positive J favours parallel spins. There are 7 couplings, out to 9.3 Å, which take in those of longer bonds. Of the couplings, 2 are too small to tell from none, and taken as none. The fit misses the energies by 0.00 meV per spin, where those energies span 4.1 meV per spin. The 4f spins of Nd are left out, since those electrons are held in the core. So these results are for the other spins alone. In the real crystal the 4f spins couple to those, which can change the order, its temperature and its magnons, most where the other spins' own couplings are weak.", "All of one atom's couplings add up to: Fe +4.63 meV.", "In the model this order is stable against every small turn, so no spiral, canting or other order lies lower.", "The magnons are from linear spin-wave theory without anisotropy. Their stiffness is the geometric mean of three principal values that run from 6.1 to 9.9 meV Å²."]}, "run_times": {"this_property": ["Our DFT code, r²SCAN+U single point, 2 runs (20 atoms, 36 k-points, spin-polarised): 47 to 52 s each on 4 vCPUs (AMD EPYC).", "Our DFT code, r²SCAN+U single point, 14 runs (40 atoms, spin-polarised): from 19 s (16 k-points) to 39 s (18 k-points) on 16 vCPUs (AMD EPYC), summing to 7.0 min.", "UppASD, classical Heisenberg Monte Carlo temperature scan with the model's ground state and spin waves (2 spins and 12 couplings per cell, supercells of some thousands of spins): 20 s on 16 vCPUs (AMD EPYC).", "Together these used 2.1 vCPU-hours."]}}